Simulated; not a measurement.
{"formula": "Rh2InSn2", "space_group": "Pmmn", "property": "electric field gradients and quadrupole couplings", "method": {"name": "r²SCAN", "program": "dft", "known_error": "In our tests on 74 crystals, 83 quadrupole couplings of various elements lay typically 10% from the measured ones, and within 25% four times in five, though small ones can be far off."}, "notes": ["The gradients are for atoms at rest. Vzz is the tensor's principal value of largest size. A coupling is the size of eQVzz/h, for the isotope's tabulated quadrupole moment Q (Stone, IAEA, INDC(NDS)-0833, 2021). A site's number counts its element's sites in the structure's order.", "Spin–orbit coupling is left out, which can move the gradients at and beside In and Sn. In our tests it moved some heavy elements' by next to nothing, and Bi's in Bi₂Se₃ by over half."], "caution": "Some of these results are doubtful; see the notes after them.", "values": {"sites": {"Rh1": {"Vzz_1e21_V_per_m2": -1.92, "asymmetry": 0.79}, "Rh2": {"Vzz_1e21_V_per_m2": -0.76, "asymmetry": 0.49}, "In": {"Vzz_1e21_V_per_m2": 11.5, "asymmetry": 0.52, "Vzz_axis": "along a", "isotope": "115In", "quadrupole_coupling_size_MHz": 215, "highest_NQR_line_MHz": 35.1}, "Sn1": {"Vzz_1e21_V_per_m2": -4.66, "asymmetry": 0.24}, "Sn2": {"Vzz_1e21_V_per_m2": 14.8, "asymmetry": 0.8}}}, "structure": {"origin_choice": 2, "cell": {"a": 4.417, "b": 4.533, "c": 9.691}, "sites": [["Rh", "2a", 0.25, 0.25, 0.0078], ["Rh", "2a", 0.25, 0.25, 0.3331], ["In", "2b", 0.25, 0.75, 0.176], ["Sn", "2b", 0.25, 0.75, 0.4963], ["Sn", "2b", 0.25, 0.75, 0.8291]], "relaxed_in": "r²SCAN", "starting_structure": "a calculated one from the Alexandria database"}, "ground_state": {"method": "r²SCAN", "program": "dft", "energy_above_hull_meV_per_atom": 44, "magnetic_order": "none"}, "notes_on_the_results": {"notes": ["By Löwdin's projections, In's p orbital along the axis of Vzz holds 0.61 electrons, and the two across it 0.73 each on average. These counts move charge from anions to cations, so they compare only between sites with like neighbours, and to about 0.03 electron. In our tests an imbalance of under 0.2 electron followed the gradient poorly.", "At Rh1, Rh2, Sn1 and Sn2, a coarser mesh of k-points may change the gradient by up to a quarter, or by 0.04 × 10²¹ V/m² where it is small.", "Where the asymmetry is near 1, Vzz's sign and axis say little."]}, "run_times": {"this_property": ["r²SCAN single point with electric field gradients, 2 runs (10 atoms): 15 s (968 k-points) and 22 s (2,028 k-points) on 16 vCPUs (AMD EPYC).", "r²SCAN single point (10 atoms, 486 k-points): 34 s on 4 vCPUs (AMD EPYC).", "Together these used 12 vCPU-minutes."]}}